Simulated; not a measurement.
{"formula": "CdZn4Te4Se", "space_group": "Imm2", "property": "point defect", "of": {"defect": "Te vacancy", "site": ["Te", "4d", 0, 0.1029, 0.2845]}, "method": {"name": "DD-RSH-CAM supercell at one k-point, with the atoms held where r²SCAN+rVV10 left them after a search in PBEsol, and corrected for its size", "program": "VASP 6.6.1, with our DFT code for the band gap and the permittivities, and pydefect 0.10.1 for the correction", "known_error": "Seven anion vacancies' levels were 0.2 eV from measured ones on average."}, "notes": ["Only the nearest neighbours are listed, so longer bonds may be left out.", "The remaining notes are on the crystal's structure and ground state.", "The gap in r²SCAN+rVV10 is typically 20 to 30% too narrow, by our tests.", "With spin–orbit coupling a gap in r²SCAN+rVV10 is usually too narrow, so it needn't be nearer the real one than the gap without."], "structure": {"cell": {"a": 4.304, "b": 21.417, "c": 6.097}, "sites": [["Cd", "2a", 0, 0, 0], ["Zn", "4d", 0, 0.2029, 0.0334], ["Zn", "4d", 0, 0.4032, 0.0313], ["Te", "4d", 0, 0.1029, 0.2845], ["Te", "4d", 0, 0.3027, 0.2844], ["Se", "2b", 0, 0.5, 0.2459]], "relaxed_in": "r²SCAN+rVV10", "starting_structure": "a calculated one, made by putting other elements into a structure from the Materials Project or the Crystallography Open Database and relaxing it with the learned potential PET-OMat"}, "values": {"host_band_gap_eV": 2.48, "stable_charges": [2, 0, -2], "transition_levels": [{"charges": "+2/0", "above_valence_band_eV": 1.0, "below_conduction_band_eV": 1.49}, {"charges": "0/-2", "above_valence_band_eV": 1.95, "below_conduction_band_eV": 0.53}]}, "ground_state": {"method": "r²SCAN+rVV10", "program": "our DFT code", "energy_above_hull_meV_per_atom": 13, "magnetic_order": "none"}, "notes_on_the_results": {"notes": ["Charges from +2 to −2 were calculated, in a supercell of 50 atoms whose images lie 10.5 Å apart. There, at one mean-value k-point, away from Γ, VASP relaxed 14 defect structures with PBEsol, and then, with r²SCAN+rVV10, the best at each charge that the defect held. A relaxation stops, often at its first step in the second functional, once it is predicted to gain under 4 meV more in the first or 8 meV in the second, and that gain is counted. One that runs out of steps may have up to 50 meV left. The size correction (after Kumagai and Oba) uses a static permittivity of 10.3. Of two sites it is on the one that is lowest at a charge of +2, by 0.02 eV in PBEsol. Its other charges were started only there, and on another site its levels may differ.", "VASP then ran DD-RSH-CAM on five of the defect's structures and on the perfect cell, with the atoms held. Those are the states that were stable in r²SCAN or might become so, and the hybrid hasn't tested any other charge. The valence-band top is the perfect cell's highest level, moved by r²SCAN's step from its k-point to the true top, and the gap of 2.5 eV is DD-RSH-CAM's by our DFT code. These values leave out spin–orbit coupling, which narrows the ground state's gap by 0.23 eV. DD-RSH-CAM's share of exact exchange falls from 100% at short range to 13% at long range, which is the inverse of the crystal's electronic permittivity, and is half way between at 0.4 Å.", "As the Fermi level rises through the gap, the defect's charge goes from +2 to 0, then −2. (+2/0) lies 1.00 eV above the valence-band top and 1.49 eV below the conduction-band bottom. It takes more than one electron at once (negative U), and there the charge +1 lies 0.39 eV higher. (0/−2) lies 1.95 eV above the valence-band top and 0.53 eV below the conduction-band bottom. It takes more than one electron at once (negative U), and there the charge −1 lies 0.29 eV higher.", "Counting from the valence-band top, the study from r²SCAN+rVV10's energies, in HSE06's gap of 2.0 eV, has (+2/0) at 0.72 eV; (0/−2) at 1.60 eV. That puts (+2/0) 1.31 eV and (0/−2) 0.43 eV below HSE06's conduction-band bottom.", "At a charge of +2, its 3 nearest Zn (at first 2.63 Å away) move about 0.6 Å outwards, and its nearest Cd (at first 2.81 Å away) moves about 0.55 Å outwards. At a charge of 0, one Cd atom nearby moves 1.1 Å towards the site, and then has 1 Zn at 2.69 Å, 2 Se at 2.92 Å and 1 Te at 3.11 Å. At a charge of −2, one Cd atom nearby moves 1.0 Å towards the site, and then has 1 Zn at 2.63 Å, 2 Se at 2.89 Å and 1 Te at 3.12 Å."]}, "run_times": {"this_property": ["Our DFT code, r²SCAN DFPT permittivity and Born charges with their ground state (10 atoms, 64 k-points, 432-point k-mesh for the density and further k-points of its own for the field's response): 1.7 min on 16 vCPUs (AMD EPYC).", "Our DFT code, RPA@r²SCAN dielectric matrix at one q-point with its ground state (10 atoms, 9 k-points, 1,172 empty bands, 150 eV screening cutoff): 99 s on 16 vCPUs (AMD EPYC).", "Our DFT code, DD-RSH-CAM single point (10 atoms, 48 k-points): 82 s on 16 vCPUs (AMD EPYC).", "Our DFT code, r²SCAN single point, 2 runs (10 atoms): 8 s (36 k-points) and 19 s (200 k-points) on 4 vCPUs (AMD EPYC 9R45).", "Our DFT code, r²SCAN single point with band energies, 2 runs (10 atoms, 36 k-points): 14 s (bands at 4 k-points) and 42 s (bands at 60 k-points) on 4 vCPUs (Intel Xeon).", "Our DFT code, HSE06 single point (10 atoms, 48 k-points): 87 s on 16 vCPUs (AMD EPYC).", "Our DFT code, r²SCAN single point with band energies (10 atoms, 100 k-points, bands at 4 k-points): 13 s on 4 vCPUs (AMD EPYC).", "Our DFT code, r²SCAN DFPT Γ-point phonons, permittivity and Born charges with their ground state (10 atoms, 64 k-points, 432-point k-mesh for the density and further k-points of its own for the field's response): 2.0 min on 16 vCPUs (AMD EPYC).", "pydefect, finite-size charge corrections, 19 runs: 2 to 3 s each on 4 vCPUs, summing to 45 s.", "Its runs, timed or not, include those on the perfect crystal, and the semilocal search for the defect's structures."]}}